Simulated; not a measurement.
{"formula": "Ba3BiRu2O9", "space_group": "P-3m1", "property": "Bader charges", "method": {"name": "r²SCAN, with Bader's analysis of the density", "program": "our DFT code", "known_error": "In our tests on over 100 crystals, our DFT code's and VASP's mean charges of an element differed by 0.01 e in the median, and by about 0.3 e at most, in perchlorates, where our DFT code's match a calculation with all the electrons."}, "notes": ["A Bader charge is not an oxidation state: in a salt it's usually smaller, and in an alloy it also counts how the atoms share the space.", "Our own script averages the atoms' charges, and gives any maximum of the density on a bond between two like atoms of a non-metal or metalloid to those atoms.", "Electrons between the atoms, as in an electride, count as an atom's unless the density has a maximum there.", "The values leave out spin–orbit coupling.", "The remaining notes are on the crystal's structure and ground state.", "Without a U, r²SCAN can turn an insulating oxide or halide with moments into a metal.", "The magnetic orders were compared without spin–orbit coupling, which is strong on Ru, and can change which is lowest.", "r²SCAN can give a metal moments that are too large, or that the real one lacks, and can choose the wrong order."], "structure": {"cell": {"a": 5.866, "c": 7.266}, "sites": [["Ba", "1a", 0, 0, 0], ["Ba", "2d", "1/3", "2/3", 0.3222], ["Bi", "1b", 0, 0, 0.5], ["Ru", "2d", "1/3", "2/3", 0.844], ["O", "3e", 0.5, 0, 0], ["O", "6i", 0.1783, 0.8217, 0.6871]], "relaxed_in": "r²SCAN", "starting_structure": "a calculated one from the Alexandria database"}, "values": {"mean_charges_e": {"Ba": 1.59, "Bi": 2.03, "Ru": 1.94, "O": -1.19}, "mean_basin_volumes_Å3": {"Ba": 22.2, "Bi": 15.2, "Ru": 10.3, "O": 12.7}}, "ground_state": {"method": "r²SCAN", "program": "our DFT code", "energy_above_hull_meV_per_atom": 16, "magnetic_order": "antiferromagnetic"}, "notes_on_the_results": {"notes": ["The remaining notes are on the crystal's structure and ground state.", "Another structure of this formula, a measured one (COD 4030510) in space group C2/c, lies 10 meV per atom below the crystal.", "The ground state's Fermi level lies about 0.3 eV above a gap of about 0.3 eV, with 2 electrons between them for every 30 atoms."]}, "run_times": {"this_property": ["Our DFT code, r²SCAN single point with Bader charges (30 atoms, 288 k-points, spin-polarised): 56 s on 16 vCPUs (Intel Xeon)."]}}